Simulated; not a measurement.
{"formula": "AuTiS2", "space_group": "P6_3/mmc", "property": "relaxed structure and formation energy", "method": {"name": "r²SCAN", "program": "dft", "known_error": "On compounds other than oxides and halides in our tests, it missed measured formation enthalpies by 0.06 eV per atom and volumes by 1.6% on average. Its competing phases and elements may have used any of our builds. Put on one zero, their energies agreed within 0.13 meV per atom in nine of ten, but about one magnetic run in fifty ended in another state."}, "notes": ["A learned potential took the relaxation's first steps, and DFT finished it. No distortion of lower symmetry was looked for, except any that an order of spins or orbitals brings, so the crystal may be unstable against one.", "The values with spin–orbit coupling rest on a further run, with no atom moved and the spins started along c. All the others leave it out.", "The hull is built from a list of measured and predicted phases of these elements, in the same method. Most of those were relaxed by a learned potential and then loosely by DFT, which in a few left the potential's cell as it was.", "In our tests the cohesive energies of 22 transition metals missed by 0.4 eV per atom on average, and a compound carries its elements' errors in proportion.", "The formation energy is relative to fcc Au, ω-Ti (lower in r²SCAN than its usual form) and orthorhombic S₈.", "Our list of phases has no other structure of this formula, so none was compared.", "r²SCAN can choose the wrong magnetic order, or give one to a crystal that really has none."], "caution": "Some of these results are doubtful; see the notes after them.", "structure": {"cell": {"a": 3.422, "c": 15.038}, "sites": [["Au", "2a", 0, 0, 0], ["Ti", "2c", "1/3", "2/3", 0.25], ["S", "4e", 0, 0, 0.1534]], "relaxed_in": "r²SCAN", "before_relaxation": {"source": "a calculated one from the Alexandria database", "space_group": "P6_3/mmc", "cell": {"a": 3.411, "c": 15.197}, "sites": [["Au", "2a", 0, 0, 0], ["Ti", "2c", "1/3", "2/3", 0.25], ["S", "4e", 0, 0, 0.154]]}}, "values": {"formation_energy_eV_per_atom": -1.074, "energy_above_hull_meV_per_atom": 49, "cohesive_energy_eV_per_atom": 4.58, "band_gap_eV": 0.15, "gap_is_direct": false, "least_direct_gap_eV": 0.63, "density_g_per_cm3": 6.73, "volume_Å3_per_atom": 19.06, "magnetic_order": "antiferromagnetic", "kind_of_order_is_decided_in_this_method": true, "net_moment_μB_per_formula_unit": 0.0, "formation_energy_with_spin_orbit_eV_per_atom": -1.066, "band_gap_with_spin_orbit_eV": 0.17, "dimensions_of_bonding": 3, "is_polar": false, "nearest_neighbours_Å": {"Au–S": 2.31, "Ti–S": 2.45}, "neighbours": {"Au": "2 S at 2.31 Å (180° apart)", "Ti": "6 S at 2.45 Å and 6 Ti at 3.42 Å [TiS₆ trigonal prism]", "S": "1 Au at 2.31 Å and 3 Ti at 2.45 Å"}, "shortest_distances_of_other_pairs_Å": {"Au–Au": 3.42}, "lowest_mixture_of_other_formulas": [{"formula": "TiS2", "space_group": "P-3m1", "share_of_atoms": 0.75, "formation_energy_eV_per_atom": -1.498, "structure_is_from": "the Materials Project"}, {"formula": "Au", "share_of_atoms": 0.25}], "energy_above_that_mixture_meV_per_atom": 49}, "notes_on_the_results": {"notes": ["Through its 6 S, Ti shares edges with 6 Ti. That count leaves out Au.", "The band gap is indirect, from H to a point near k = (0.41, 0, 0). The least direct gap lies at H. Here k is in the reciprocal axes of the conventional cell.", "Calculated moments can open a gap as narrow as this crystal's in one that is really a metal, as r²SCAN's do in TaSe₂, though a real gap may also be wider."]}, "run_times": {"relaxation_and_ground_state": ["The learned potential PET-MAD, first guess at the structure, which DFT may not use (8 atoms): 10 s on 4 vCPUs (Intel Xeon).", "r²SCAN single point, 7 runs (8 atoms): from 14 s (98 k-points, spin-polarised) to 66 s (900 k-points, spin-polarised) on 4 vCPUs (Intel Xeon), summing to 3.6 min.", "r²SCAN single point, 5 runs (spin-polarised, light settings): from 8 s (16 atoms, 288 k-points) to 41 s (32 atoms, 108 k-points) on 16 vCPUs, summing to 2.2 min.", "r²SCAN relaxation (8 atoms, 363 k-points, spin-polarised, 6 steps): 7 s on 16 vCPUs (Intel Xeon).", "r²SCAN single point (16 atoms, 288 k-points, spin-polarised, light settings): 50 s on 16 vCPUs (Intel Xeon).", "r²SCAN single point with band energies (8 atoms, 363 k-points, bands at 98 k-points, spin-polarised): 20 s on 16 vCPUs (Intel Xeon).", "r²SCAN single point with band energies, 3 runs (8 atoms, spin-polarised): from 22 s (128 k-points, bands at 12 k-points) to 43 s (363 k-points, bands at 10 k-points) on 4 vCPUs (Intel Xeon), summing to 97 s.", "r²SCAN+SOC single point with band energies (8 atoms, 128 k-points, bands at 12 k-points): 50 s on 4 vCPUs (Intel Xeon).", "Together these used 80 vCPU-minutes."]}}